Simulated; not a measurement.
{"formula": "BaYCuTe3", "space_group": "Cmcm", "property": "lattice thermal conductivity", "of": {"temperature_K": 300}, "method": {"name": "the phonons' Boltzmann equation with three-phonon, four-phonon and isotope scattering, and wave-like tunnelling between branches, on forces from r²SCAN+rVV10", "program": "The DFT code, phono3py 4.13 and FourPhonon 1.3, with our own scripts for the force constants", "known_error": "In our test of r²SCAN near 300 K on 44 crystals that are bonded in three dimensions, it lay typically 13% above single crystals' measured values and 50% above polycrystals', and one in ten was off by a factor of 2."}, "notes": ["The conductivity is a mean over directions, for the perfect lattice as it is at 0 K, whether or not that survives to this temperature.", "The force constants were fitted to the forces in 118 randomly displaced supercells, with Born charges found by perturbation theory with r²SCAN.", "The strongest bonds set the cubic forces' share, which says little of a loosely held atom.", "The carriers' medians are weighted by the heat that each mode carries, and that of the free path needn't be the product of the other two. These medians follow whichever modes still carry the heat, so more scattering can raise them.", "The carriers' speed along a direction is only its part that way, and the figures that name no direction are of the mean.", "Branches are counted from the lowest at each wavevector.", "The phonons' mesh has 750 wavevectors, and a listed mode's share of the heat is that of all its equivalent wavevectors together. The modes nearest Γ also stand for the longer waves that the mesh misses, so their shares, and those of the lowest frequencies, depend on the mesh.", "Tunnelling between branches is in the conductivity, and is left out of the shares of the heat and of the medians.", "The grains' walls are taken to scatter every phonon. The values by axis within one grain have the bulk crystal's tunnelling.", "An element's sites are numbered in the order in which the structure lists them.", "Wavevectors q are in the reciprocal axes of the conventional cell. After ≡ comes the shortest equivalent one.", "The values leave out spin–orbit coupling.", "The remaining notes are on the crystal's structure and ground state.", "r²SCAN+rVV10 puts Cu's and Ag's filled d levels too high, so such a compound's gap is typically 0.6 to 1.1 eV too narrow, and can close.", "With spin–orbit coupling a gap in r²SCAN+rVV10 is usually too narrow, so it needn't be nearer the real one than the gap without."], "structure": {"cell": {"a": 4.41, "b": 14.79, "c": 11.355}, "sites": [["Ba", "4c", 0, 0.2507, 0.25], ["Y", "4a", 0, 0, 0], ["Cu", "4c", 0, 0.5334, 0.25], ["Te", "4c", 0, 0.9306, 0.25], ["Te", "8f", 0, 0.3625, 0.5613]], "relaxed_in": "r²SCAN+rVV10", "starting_structure": "a measured one from the Crystallography Open Database"}, "values": {"conductivity_W_per_m_K": 1.6, "conductivity_by_axis_W_per_m_K": {"a": 2.5, "b": 1.0, "c": 1.3}, "isotopically_pure_conductivity_W_per_m_K": 1.6, "conductivity_in_100_nm_grains_W_per_m_K": 1.3, "conductivity_by_axis_within_one_100_nm_grain_W_per_m_K": {"a": 2.0, "b": 0.67, "c": 1.1}, "frequency_below_which_heat_is_carried_in_100_nm_grains_cm-1": {"50%": 43, "90%": 107}, "percent_of_heat_by_the_lowest_three_branches_in_100_nm_grains": 51, "lattice_thermal_diffusivity_mm2_per_s": 1.2, "isochoric_heat_capacity_MJ_per_m3_K": 1.31, "heat_carriers": {"median_free_path_nm": 17, "median_speed_km_per_s": 1.7, "median_lifetime_ps": 11, "percent_of_heat_capacity_that_carries_half_the_heat": 1.9}, "heat_carriers_along_the_best_direction": {"median_speed_km_per_s": 1.4, "median_lifetime_ps": 10, "percent_of_heat_capacity_that_carries_half_the_heat": 1.3}, "heat_carriers_along_the_worst_direction": {"median_speed_km_per_s": 1.5, "median_lifetime_ps": 21, "percent_of_heat_capacity_that_carries_half_the_heat": 0.18}, "frequency_below_which_heat_is_carried_cm-1": {"50%": 36, "90%": 102}, "percent_of_heat_by_frequency_cm-1": {"0 to 20": 22, "20 to 40": 34, "40 to 60": 17, "60 to 80": 8, "80 to 100": 8, "100 to 120": 5, "120 to 140": 1, "140 to 160": 3, "over 160": 2}, "percent_of_heat_by_branch": {"1": 19, "2": 22, "3": 21, "4": 4, "5": 3, "6": 2, "7 to 36": 30}, "modes_that_carry_the_most_heat": [{"branch": 3, "at": "q = (0, 1/5, 0)", "equivalent_wavevectors": 2, "frequency_cm-1": 14, "speed_km_per_s": 3.0, "lifetime_ps": 120, "percent_of_heat": 3.4}, {"branch": 3, "at": "q = (1/15, 0, 0)", "equivalent_wavevectors": 2, "frequency_cm-1": 19, "speed_km_per_s": 3.7, "lifetime_ps": 62, "percent_of_heat": 3.0}, {"branch": 2, "at": "q = (1/15, 1/5, 0)", "equivalent_wavevectors": 4, "frequency_cm-1": 12, "speed_km_per_s": 1.8, "lifetime_ps": 140, "percent_of_heat": 2.8}, {"branch": 3, "at": "q = (1/15, 1/5, 0)", "equivalent_wavevectors": 4, "frequency_cm-1": 25, "speed_km_per_s": 3.7, "lifetime_ps": 21, "percent_of_heat": 1.7}, {"branch": 3, "at": "q = (1/15, 1/5, 1/5)", "equivalent_wavevectors": 8, "frequency_cm-1": 30, "speed_km_per_s": 3.1, "lifetime_ps": 13, "percent_of_heat": 1.5}, {"branch": 3, "at": "q = (1/15, 0, 1/5)", "equivalent_wavevectors": 4, "frequency_cm-1": 26, "speed_km_per_s": 3.1, "lifetime_ps": 20, "percent_of_heat": 1.4}, {"branch": 2, "at": "q = (1/15, 1/5, 1/5)", "equivalent_wavevectors": 8, "frequency_cm-1": 20, "speed_km_per_s": 1.9, "lifetime_ps": 26, "percent_of_heat": 1.2}, {"branch": 2, "at": "q = (1/15, 2/5, 0)", "equivalent_wavevectors": 4, "frequency_cm-1": 19, "speed_km_per_s": 2.0, "lifetime_ps": 58, "percent_of_heat": 1.2}], "heat_capacity_weighted_anharmonic_linewidth_percent_of_frequency": 2.7, "cubic_forces_at_classical_thermal_displacements_percent_of_harmonic": 21, "four_phonon_percent_of_heat_carrying_phonons_scattering": 13, "tunnelling_percent_of_conductivity": 9}, "ground_state": {"method": "r²SCAN+rVV10", "program": "dft", "energy_above_hull_meV_per_atom": 0, "magnetic_order": "none"}, "notes_on_the_results": {"notes": ["The conductivity would be 16% higher without four-phonon scattering, and 2% lower in the relaxation-time approximation.", "Our own correction for the longest sound waves, which phono3py's mesh samples poorly, gives 9% of the conductivity.", "Tunnelling isn't calculated again for the mean values without four-phonon scattering, with one isotope of each element and in grains, but is held at 0.14 W/(m K).", "By the fitted force constants, the lowest optical mode at Γ is 37 cm⁻¹, with 51% of its kinetic energy on Te (36% on Te2 and 15% on Te1), 27% on Ba and 20% on Y; and the lowest mode of the waves that double the cell, at the zone-boundary point q = (1, 0, 0) ≡ (0, 1, 0), is 14 cm⁻¹, moving the atoms mostly along c, with 52% of its kinetic energy on Te (34% on Te2 and 19% on Te1), 25% on Ba and 20% on Y. Under 40 cm⁻¹ the fit can be off by tens of cm⁻¹, and can hide a weak instability.", "A separate calculation of its harmonic spectrum, by frozen waves, found no imaginary mode at its own wavevectors."]}, "run_times": {"this_property": ["Drawing of randomly displaced supercells: 1 s on 4 vCPUs (Intel Xeon).", "r²SCAN+rVV10 single point, 122 runs: from 12 s (36 atoms, 2×2×2 k-mesh) to 46 s (60 atoms, 12 k-points) on 16 vCPUs, summing to 47 min.", "r²SCAN DFPT permittivity and Born charges with their ground state (12 atoms, 80 k-points, 605-point k-mesh for the density and further k-points of its own for the field's response): 2.6 min on 16 vCPUs (AMD EPYC).", "phono3py and FourPhonon, phonon Boltzmann transport with three-phonon scattering and randomly sampled four-phonon processes, after a fit of force constants to given forces (12 atoms, 750 three-phonon q-points): 3.4 min on 16 vCPUs (AMD EPYC).", "Together these used 14 vCPU-hours."]}}